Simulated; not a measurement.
{"formula": "NaNiIrO4", "space_group": "Imma", "property": "refractive index and optical absorption", "method": {"name": "r²SCAN+U by independent particles, moved to HSE06's gap, without excitons, local fields, phonons or spin–orbit coupling", "program": "dft", "known_error": "In our test on PbTe, whose gap spin–orbit coupling nearly closes, this method falsely made it a solar cell of 28% efficiency."}, "notes": ["Spin–orbit coupling, which is left out, may change the gap and this spectrum.", "The onsets share the error of HSE06's gap. In our tests on 44 magnetic insulators of 3d metals, HSE06 missed the measured gap, mostly an edge of absorption, by 0.7 eV on average, and was usually too wide.", "Coordinates of k are in the reciprocal axes of the conventional cell.", "The remaining notes are on the crystal's structure and ground state.", "The ground state's two gaps alone don't show whether spin–orbit coupling has inverted the bands.", "With spin–orbit coupling a gap in r²SCAN+U is usually too narrow, unless the bands are inverted, so it needn't be nearer the real one than the gap without.", "The magnetic orders were compared without spin–orbit coupling, which is strong on Ir, and can change which is lowest.", "r²SCAN+U can choose the wrong magnetic order, or give one to a crystal that really has none."], "caution": "Some of these results are doubtful; see the notes after them.", "values": {"refractive_index_at_long_wavelengths": 2.73, "electronic_permittivity": 7.47, "refractive_index_at_589_nm": 2.32, "refractive_index_at_589_nm_by_polarisation": {"along a": 1.98, "along b": 2.79, "along c": 2.2}, "birefringence_at_long_wavelengths": 0.78, "birefringence_at_589_nm": 0.816, "abbe_number": null, "onset_of_direct_absorption_at_1_per_μm_eV": 0.99, "onset_above_band_gap_eV": 0.01, "onset_of_direct_absorption_at_10_per_μm_eV": 1.64, "direct_absorption_at_589_nm_per_μm": 30, "efficiency_of_an_ideal_solar_cell_0.5_μm_thick_by_direct_absorption_percent": 31.0}, "structure": {"cell": {"a": 6.151, "b": 6.295, "c": 8.632}, "sites": [["Na", "4e", 0, 0.25, 0.6374], ["Ni", "4c", 0.25, 0.25, 0.25], ["Ir", "4a", 0, 0, 0], ["O", "8h", 0, 0.0407, 0.2206], ["O", "8i", 0.2041, 0.25, 0.003]], "relaxed_in": "r²SCAN+U (U = 2.4 eV on Ni)", "starting_structure": "a calculated one from the Alexandria database"}, "ground_state": {"method": "r²SCAN+U", "program": "dft", "energy_above_hull_meV_per_atom": 36, "magnetic_order": "ferrimagnetic"}, "notes_on_the_results": {"notes": ["Spin–orbit coupling takes much of r²SCAN+U's gap, so this spectrum, which lacks it, may be far from the real one.", "Every transition is moved up by 0.58 eV, which makes the least direct gap 0.99 eV, as in HSE06. That is also its band gap.", "The transition across r²SCAN+U's least direct gap, at the zone-boundary point k = (0, 0, 1), is allowed: its Kane energy 2|p|²/m is 1.01 eV, as a mean over polarisations (0.00 along a, 0.00 along b and 3.0 along c).", "Some polarisation reaches 1 per μm at 0.99 eV, and at 1.27 eV all of them do, a spread of 0.28 eV. By axis, it is first reached at 1.15 eV along a, 1.27 eV along b and 0.99 eV along c.", "Up to 8 eV, the mean ε₂, smoothed by 0.1 eV, has peaks of 7.8 at 2.0 eV and 5.6 at 6.5 eV.", "Light of 589 nm lies above the direct gap, so the index there is the real part of a complex one, which we haven't tested and which can change fast with the wavelength. The mean index doesn't rise from 656 nm to 486, where it is 3.30 and 1.70, so it has no Abbe number.", "Sunlight (AM1.5G) offers 48.8 mA/cm² above the band gap of 0.99 eV, of which a film 500 nm thick on a mirror, with no reflection at its front, absorbs 48.1. With only the radiative loss of a perfect absorber with that gap, a film's efficiency would be 31.0%. That is as uncertain as the absorption near the edge.", "The shift exceeds the gap that it corrects, so the strength of the absorption near the edge is uncertain. Where that absorption is strong, the index is uncertain too, even at long wavelengths. In a magnet one shift for all transitions is crude, and those within an ion's own shell, which colour many such crystals, are missing. If p, d or f levels of Ir form a band edge, spin–orbit coupling mixes them, which can shrink the spread between polarisations.", "HSE06 can hold up moments and open a false gap in a compound of a 4d or 5d metal that is really a metal, as many ruthenates and molybdates are.", "The remaining notes are on the crystal's structure and ground state.", "The crystal has moments on Ir, which has no U, and in our tests on such compounds the gap in r²SCAN+U was typically a third of HSE06's."]}, "run_times": {"this_property": ["HSE06 single point with band energies, 2 runs (14 atoms, 48 k-points, bands at 6 k-points, spin-polarised): 23 to 44 s each on 16 vCPUs.", "PBEsol+U single point, 6 runs (14 atoms, 16 k-points, spin-polarised): 5 to 9 s each on 4 vCPUs (Intel Xeon), summing to 41 s.", "PBEsol+U search for the lowest filling of the orbitals (14 atoms, 16 k-points, spin-polarised, light settings): 11 s on 4 vCPUs (Intel Xeon).", "r²SCAN+U single point with independent-particle optics (14 atoms, 6×6×6 k-mesh, 127 bands, k·p interpolation between the k-points, spin-polarised): 59 s on 16 vCPUs (Intel Xeon).", "r²SCAN+U single point with independent-particle optics (14 atoms, 6×6×6 k-mesh, 1 k-point for the optics, 37 empty bands, spin-polarised): 31 s on 16 vCPUs (Intel Xeon).", "Together these used 45 vCPU-minutes."]}}